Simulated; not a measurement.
{"formula": "CsAg2IrCl8", "space_group": "P-1", "property": "Mössbauer parameters", "of": {"nucleus": "193Ir"}, "method": {"name": "r²SCAN+rVV10", "program": "dft", "known_error": "These runs use the DFT code's usual PAW data, as the ground state did."}, "notes": ["The hyperfine field rests on the calculated magnetic order, leaves out its orbital and dipolar parts, which can be as large, and isn't given as a value. It has hardly been tested at this nucleus, and may be several times off.", "Spin–orbit coupling is left out, which can move the gradients at and beside Ir. In our tests it moved some heavy elements' by next to nothing, and Bi's in Bi₂Se₃ by over half.", "The gradients are those of the magnetic state, whose order, uneven filling of the orbitals or slight distortion can give a site a gradient or an asymmetry that the structure's symmetry forbids.", "The gradient at Ir depends on how its open d shell is filled, which spin–orbit coupling, left out here, can change. In our tests on four salts of Fe with nearly degenerate d orbitals, the splittings were mostly 1.6 to 3 times too large.", "The remaining notes are on the crystal's structure and ground state.", "Without a U, r²SCAN+rVV10 can turn an insulating oxide or halide with moments into a metal.", "The magnetic orders were compared without spin–orbit coupling, which is strong on Ir, and can change which is lowest.", "r²SCAN+rVV10 can give a metal moments that are too large, or that the real one lacks, and can choose the wrong order."], "caution": "The crystal's structure or ground state is in some doubt; see the notes after the results.", "structure": {"cell": {"a": 6.304, "b": 6.52, "c": 8.004, "alpha": 75.8, "beta": 84.73, "gamma": 90.98}, "sites": [["Cs", "1a", 0, 0, 0], ["Ag", "2i", 0.4434, 0.5031, 0.2195], ["Ir", "1g", 0, 0.5, 0.5], ["Cl", "2i", 0.0872, 0.5361, 0.7698], ["Cl", "2i", 0.254, 0.7662, 0.3666], ["Cl", "2i", 0.2624, 0.2542, 0.4992], ["Cl", "2i", 0.4906, 0.2205, 0.0612]], "relaxed_in": "r²SCAN+rVV10", "starting_structure": "a calculated one from the Alexandria database"}, "values": {"sites": {"Ir": {"isomer_shift_mm_per_s": -1.27, "quadrupole_splitting_mm_per_s": 1.99, "Vzz_1e21_V_per_m2": 12.3, "asymmetry": 0.56, "Vzz_axis": "at 61° to its shortest bond (to Cl)", "contact_hyperfine_field_T": null}}}, "ground_state": {"method": "r²SCAN+rVV10", "program": "dft", "energy_above_hull_meV_per_atom": 45, "magnetic_order": "ferromagnetic", "kind_of_order_is_decided_in_this_method": false}, "notes_on_the_results": {"notes": ["The parameters are for atoms at rest. Velocities are for the γ ray of 73 keV. The splitting has the sign of eQVzz, for the ground level's tabulated quadrupole moment Q of +751 mb (Stone, IAEA, INDC(NDS)-0833, 2021).", "At Ir the calculation gives a contact hyperfine field of −17.3 T, counted as positive along the crystal's net spin moment.", "By Löwdin's projections in the DFT code, Ir's d orbitals hold 7.48 electrons, and dxy + dx²−y² − (dxz + dyz)/2 − dz² is +0.18, with z along the axis of Vzz. These counts move charge from anions to cations, so they compare only between sites with like neighbours, and to about 0.03 electron. A positive imbalance makes Vzz more positive, but uneven p orbitals, which aren't counted, often outweigh it.", "The isomer shift is against Ir metal, from the density at the nucleus by a straight line that is fitted to the measured shifts of 7 sites. So few sites make the known error itself unsure, and five of them are complex ions, which we calculated in salts of our own choice.", "The remaining notes are on the crystal's structure and ground state.", "The magnetic order is undecided, since the lowest states are too close to rank with confidence.", "Spin–orbit coupling takes the ground state's density of states at the Fermi level from 0.41 to 0.51 per eV per atom."]}, "run_times": {"this_property": ["r²SCAN+rVV10 single point with electric field gradients (12 atoms, 630 k-points, spin-polarised): 2.0 min on 16 vCPUs (Intel Xeon).", "r²SCAN+rVV10 single point with electric field gradients on a coarser k-mesh as a check (12 atoms, 288 k-points, spin-polarised): 1.7 min on 16 vCPUs (Intel Xeon).", "r²SCAN+rVV10 single point (12 atoms, 288 k-points, spin-polarised): 3.1 min on 16 vCPUs (Intel Xeon).", "Together these used 1.8 vCPU-hours."]}}